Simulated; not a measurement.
{"formula": "PbPdBr6", "space_group": "C2/c", "property": "effective masses", "method": {"name": "r²SCAN+rVV10 without spin–orbit coupling or phonons, as the bare bands' conductivity masses, averaged over each edge's carriers at 300 K", "program": "The DFT code and BoltzTraP2 26.3.1", "known_error": "We have no test on bands as narrow as its holes', whose masses depend strongly on the functional, and whose real carriers often hop as small polarons, while in our tests the electrons' masses of 12 semiconductors were 8% off HSE06's."}, "notes": ["A carrier's mass is the harmonic mean over directions.", "The distance to the next band is the least at one k-point, among the states within 0.1 eV of the edge.", "Spin–orbit coupling on its heavy atoms can change the masses markedly.", "Coordinates of k are in the reciprocal axes of the conventional cell.", "The remaining notes are on the crystal's structure and ground state.", "In our tests on compounds of Rh, Ir, Pd, Pt or Au with oxygen or a halogen, the gap in r²SCAN+rVV10 was typically 30 to 50% narrower than HSE06's, which may itself be too wide."], "caution": "Some of these results are doubtful; see the notes after them.", "structure": {"cell": {"a": 9.701, "b": 9.085, "c": 10.612, "beta": 87.88}, "sites": [["Pb", "4e", 0, 0.0688, 0.25], ["Pd", "4c", 0.25, 0.25, 0], ["Br", "8f", 0.009, 0.3162, 0.0646], ["Br", "8f", 0.1985, 0.2805, 0.774], ["Br", "8f", 0.1867, 0.0142, 0.4973]], "relaxed_in": "r²SCAN+rVV10", "starting_structure": "a calculated one from the Alexandria database"}, "values": {"electron_mass_mₑ": 1.6, "electron_masses_by_direction_mₑ": {"along b": 1.2, "at 10° from the normal to the ab plane": 1.3, "at 10° from a": 3.4}, "electron_density_of_states_mass_mₑ": 2.4, "effective_density_of_conduction_states_at_300_K_per_cm3": 9.2e+19, "conduction_bottom_at": "Γ", "distance_to_the_next_conduction_band_eV": 0.0, "hole_mass_mₑ": 3.3, "hole_masses_by_direction_mₑ": {"at 10° from the normal to the bc plane": 2.5, "along b": 2.9, "at 10° from c": 6.0}, "hole_density_of_states_mass_mₑ": 5.2, "effective_density_of_valence_states_at_300_K_per_cm3": 3e+20, "valence_top_at": "near k = (0.13, 0, 0.29)", "distance_to_the_next_valence_band_eV": 0.0}, "ground_state": {"method": "r²SCAN+rVV10", "program": "dft", "energy_above_hull_meV_per_atom": 8, "magnetic_order": "none"}, "notes_on_the_results": {"notes": ["HSE06 puts the conduction bottom at zone-boundary point k = (1, 0, 0), so the electrons' masses may differ from these.", "HSE06 puts the valence top at Γ, so the holes' masses may differ from these.", "With spin–orbit coupling the valence top is at Γ, so the holes' masses may differ from these.", "The remaining notes are on the crystal's structure and ground state.", "The crystal's relaxation moved far from the starting structure.", "The crystal lies 8 meV per atom above another structure of this formula, one from our own calculations in space group P4_2/m."]}, "run_times": {"this_property": ["r²SCAN+rVV10 single point with band energies, 6 runs (16 atoms, 24 k-points): from 12 s (bands at 39 k-points) to 48 s (bands at 320 k-points) on 16 vCPUs (Intel Xeon), summing to 2.7 min.", "r²SCAN+rVV10 single point with band energies (16 atoms, 24 k-points, bands at 1 k-point): 14 s on 4 vCPUs (Intel Xeon).", "BoltzTraP2, band interpolation and Boltzmann transport (16 atoms, 12 bands, 572 irreducible k-points): 16 s on 4 vCPUs (AMD EPYC).", "Together these used 45 vCPU-minutes."]}}